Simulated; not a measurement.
{"formula": "InHfS2", "space_group": "R-3m", "property": "electric field gradients and quadrupole couplings", "method": {"name": "r²SCAN", "program": "dft", "known_error": "In our tests on 74 crystals, 83 quadrupole couplings of various elements lay typically 10% from the measured ones, and within 25% four times in five, though small ones can be far off."}, "notes": ["The gradients are for atoms at rest. Vzz is the tensor's principal value of largest size. A coupling is the size of eQVzz/h, for the isotope's tabulated quadrupole moment Q (Stone, IAEA, INDC(NDS)-0833, 2021).", "Spin–orbit coupling is left out, which can move the gradients at and beside In and Hf. In our tests it moved some heavy elements' by next to nothing, and Bi's in Bi₂Se₃ by over half."], "caution": "Some of these results are doubtful; see the notes after them.", "values": {"sites": {"In": {"Vzz_1e21_V_per_m2": 11.1, "asymmetry": 0.0, "Vzz_axis": "along c (towards a neighbouring S)", "isotope": "115In", "quadrupole_coupling_size_MHz": 207, "highest_NQR_line_MHz": 34.5}, "Hf": {"Vzz_1e21_V_per_m2": -5.78, "asymmetry": 0.0, "isotope": "177Hf", "quadrupole_coupling_size_MHz": 471, "highest_NQR_line_MHz": 101}, "S": {"Vzz_1e21_V_per_m2": 2.28, "asymmetry": 0.0, "isotope": "33S", "quadrupole_coupling_size_MHz": 3.83, "highest_NQR_line_MHz": 1.92}}}, "structure": {"cell": {"a": 3.557, "c": 26.922}, "sites": [["In", "3a", 0, 0, 0], ["Hf", "3b", 0, 0, 0.5], ["S", "6c", 0, 0, 0.1112]], "relaxed_in": "r²SCAN", "starting_structure": "a calculated one from the Alexandria database"}, "ground_state": {"method": "r²SCAN", "program": "dft", "energy_above_hull_meV_per_atom": 49, "magnetic_order": "none"}, "notes_on_the_results": {"notes": ["By Löwdin's projections, In's p orbital along the axis of Vzz holds 0.32 electrons, and the two across it 0.54 each on average. These counts move charge from anions to cations, so they compare only between sites with like neighbours, and to about 0.03 electron. In our tests such counts followed large changes of a gradient, but not always those of about 10%.", "At Hf and S, a coarser mesh of k-points may change the gradient by up to a quarter, or by 0.04 × 10²¹ V/m² where it is small."]}, "run_times": {"this_property": ["r²SCAN single point with electric field gradients, 2 runs (4 atoms): 10 s (5,184 k-points) and 19 s (12,250 k-points) on 16 vCPUs (AMD EPYC).", "r²SCAN single point (4 atoms, 2,700 k-points): 27 s on 4 vCPUs (AMD EPYC).", "Together these used 9.5 vCPU-minutes."]}}